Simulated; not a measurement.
{"formula": "La6ZnGe2", "space_group": "Immm", "property": "plasma frequency and Fermi velocity", "method": {"name": "r²SCAN", "program": "The DFT code and BoltzTraP2 26.3.1", "known_error": "In our tests on 28 metals, its plasma frequencies missed the measured ones by 13% in the median and were mostly too high, most of all in the magnets Fe and FeSn, at 1.7 and 2.6 times the measured."}, "notes": ["BoltzTraP2 interpolated the bands from 439 irreducible k-points. The sums over the Fermi surface are at 300 K, without spin–orbit coupling. The plasma frequency is Drude's, unscreened. All electrons are taken to have one mean free path λ, which isn't calculated. Correlations that make electrons heavier are left out."], "values": {"plasma_frequency_eV": 1.37, "rms_fermi_velocity_1e5_m_per_s": 1.66, "resistivity_times_mean_free_path_1e-16_ohm_m2": 48.6, "lowest_plasma_frequency_eV": 1.18, "highest_plasma_frequency_eV": 1.53, "resistivity_times_mean_free_path_along_best_axis_1e-16_ohm_m2": 37.8, "resistivity_times_mean_free_path_along_worst_axis_1e-16_ohm_m2": 64.5}, "structure": {"cell": {"a": 10.083, "b": 10.479, "c": 10.6}, "sites": [["La", "8l", 0, 0.1933, 0.2586], ["La", "8m", 0.296, 0, 0.3347], ["La", "8n", 0.2642, 0.1687, 0], ["Zn", "2a", 0, 0, 0], ["Zn", "2c", 0.5, 0.5, 0], ["Ge", "4g", 0, 0.3386, 0], ["Ge", "4j", 0.5, 0, 0.1188]], "relaxed_in": "r²SCAN", "starting_structure": "a calculated one from the Alexandria database"}, "ground_state": {"method": "r²SCAN", "program": "dft", "energy_above_hull_meV_per_atom": 67, "magnetic_order": "none"}, "notes_on_the_results": {"notes": ["The plasma frequency is 1.53 eV along b, 1.38 along c and 1.18 along a, with a root mean square of 1.37. On their own k-mesh, these sums have 0.81 states per eV and atom at the Fermi level.", "The resistivity times λ is 37.8 × 10⁻¹⁶ Ω m² along b, 50.7 along c and 64.5 along a, with a harmonic mean of 48.6."]}, "run_times": {"this_property": ["r²SCAN single point with band energies, 7 runs (18 atoms, 96 k-points): from 35 s (bands at 38 k-points) to 2.4 min (bands at 439 k-points) on 16 vCPUs, summing to 8.9 min.", "BoltzTraP2, band interpolation and Boltzmann transport, 4 runs (18 atoms, 12 bands): from 4 s (38 irreducible k-points) to 7 s (439 irreducible k-points) on 4 vCPUs (AMD EPYC), summing to 21 s.", "Together these used 2.4 vCPU-hours."]}}